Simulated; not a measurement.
{"formula": "Fe3Si", "space_group": "Pm-3n", "property": "optical response and colour of a metal", "method": {"name": "r²SCAN", "program": "dft", "known_error": "In our tests on 21 metals, its reflectance near 633 nm missed the measured one by 4 percentage points in the median, but by 19 to 28 in copper, TiN and AuAl₂, and in an earlier test by 38 in VN."}, "notes": ["The spectrum is that of independent particles, without local fields or spin–orbit coupling. The free electrons' damping isn't calculated, but taken as 0.1 eV. The transitions between bands are smeared by 0.1 eV, and their lifetimes, which would smooth peaks and dips, are left out.", "A reflectance is a flat surface's at normal incidence, and the colour is that of its mirror reflection in daylight. They and ε are means over polarisations. The film is free-standing and has that mean ε, and the sunlight is AM1.5G. The sphere is far smaller than the wavelength, and a value for a range is a mean over photon energy.", "These are the figures of the magnetic order that is given, and can change much with that order. The plasma energy and colour can be far off if the moments are false.", "The lowest plasmon is taken as the first energy at which ε₁ rises through zero with an ε₂ under 2, or under 5 if that zero is sharp. The strongest peak of energy loss can lie far higher. Over 8 eV ε₁ often grazes zero, so the plasmon can be many eV wide, and another zero could have counted. Its energy hasn't been tested against measurement.", "The remaining notes are on the crystal's structure and ground state.", "r²SCAN can give a metal moments that are too large, or that the real one lacks, and can choose the wrong order."], "structure": {"cell": {"a": 4.529}, "sites": [["Fe", "6c", 0.25, 0, 0.5], ["Si", "2a", 0, 0, 0]], "relaxed_in": "r²SCAN", "starting_structure": "a calculated one from the Alexandria database"}, "values": {"unscreened_plasma_energy_of_free_electrons_eV": 4.86, "lowest_plasmon_eV": 20.26, "interband_onset_eV": null, "reflectance_percent": {"450 nm": 64, "550 nm": 60, "633 nm": 58, "650 nm": 58}, "permittivity_at_633_nm": {"ε1": 2.2, "ε2": 29}, "interband_ε2": {"0.5 eV": 61, "0.75 eV": 35, "1 eV": 22, "1.25 eV": 21, "1.5 eV": 25, "2 eV": 28, "3 eV": 12, "5 eV": 5.4}, "colour_CIELAB": {"L*": 82, "a*": -1, "b*": -3, "C*": 3}, "sunlight_absorbed_by_an_opaque_piece_percent": 39, "daylight_through_a_10_nm_film_percent": 15, "absorption_of_a_small_sphere_in_water_um2_per_um3": {"400 to 700 nm": 13, "700 to 1350 nm": 5.3}, "mean_interband_ε2_from_800_to_2500_nm": 29}, "ground_state": {"method": "r²SCAN", "program": "dft", "energy_above_hull_meV_per_atom": 0, "magnetic_order": "ferromagnetic"}, "notes_on_the_results": {"notes": ["The mean ε₁ first rises through zero at 1.21 eV, but with an ε₂ of 22 that is too damped to count as a plasmon. The lowest zero that is sharp, or has little loss, is the plasmon at 20.26 eV.", "Up to 8 eV, the mean ε₂ of the transitions between bands has local peaks of 29 at 1.9 eV and 7.2 at 6.4 eV. It is already over 1 at 0.3 eV, the lowest energy that is looked at, so no onset is given. A clear window, in which it stays under 1 just above the plasmon, is looked for only where the plasmon lies under 5 eV.", "Between 0.5 and 5 eV, a small sphere of it in water absorbs with its most prominent peak at 4.85 eV, where its cross-section for each volume is 72 μm² per μm³ and ε is −0.58 + 5.7i. The sphere's plasmon needs ε₁ near −3.5 and a small ε₂."]}, "run_times": {"this_property": ["r²SCAN single point with independent-particle optics (8 atoms, 11×11×11 k-mesh, 123 bands, k·p interpolation between the k-points, spin-polarised): 2.3 min on 4 vCPUs (AMD EPYC)."]}}